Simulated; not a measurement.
{"material": "P6₃/mcm Zr₅Ge₃(10-11) on Fddd TiGe₂(111)", "family": "joints between two conductors", "design": {"substrate": "TiGe2", "film": "Zr5Ge3", "fit": 1}, "method": "One abrupt interface between two stoichiometric slabs in vacuum, at 0 K, with the film strained to the substrate. Indices are on the axes of each space group's standard setting. Each crystal was relaxed beforehand in r²SCAN+rVV10 in VASP. The learned potential PET-MAD ranked its faces and endings, and with D3 chose the arrangement, and but for magnetic metals and some other magnets set the film's thinning and inner displacements and each slab's far face, which DFT holds as they are. r²SCAN+rVV10 in our DFT code (PAW, 480 eV, dipole correction) relaxed up to 6 Å on each side of the interface, and the same atoms of each slab alone, for up to three pairs of endings. The values are those of the pair with the highest work of separation less the cost of its two cuts, which is the potential's less what the bare slabs gain in DFT.", "check_against_measurements": {"summary": "The works were compared with published values for 30 pairs. The 6 pairs of solid elements, whose values rest on estimated surface energies, were 0.27 J/m² off (root mean square), but the 24 of a metal on a carbide, nitride or boride, mostly measured as liquid drops and then raised by 28% (the median by which the solid metals' calculated surface energies exceed their liquids' measured surface tensions), were 1.3 J/m² too high on average, and their differences hardly beat predicting none (1.15 against 1.26 J/m²). The work functions of 41 faces, nearly all of elements, were 0.31 eV off, and 0.11 eV too low on average. Works between other compounds, and the distance, are unchecked. About a fifth of the library was added after this comparison: most of its magnets, ordered alloys and semimetals, every crystal of over 24 atoms, and those with Pr, Nd or a noble gas.", "properties": {"work of separation": {"bar": "missed, with an error in a change of 1.18 J/m², against a bar of 0.45 and 1.44 for predicting no change", "least_change_taken_as_resolved": "1.45 J/m²"}, "contact potential": {"bar": "missed, with an error in a change of 0.41 eV, against a bar of 0.30 and 0.82 for predicting no change", "least_change_taken_as_resolved": "0.45 eV"}}}, "warnings": ["Nothing tests how far the two crystals would react in time, or whether this interface could be grown. Other faces, endings or oxygen contents can give very different values."], "caution": "Some of these results are doubtful; see the notes after them.", "substrate": {"formula": "TiGe2", "space_group": "Fddd", "lattice_lengths_A": [5.016, 8.589, 8.74], "face": "(111)", "cells_in_the_ending": 1, "outer_planes_before_relaxing": "Ge, Ge at 1.0 Å, Ti at 1.3 Å, Ti at 2.3 Å", "on_the_relaxed_bare_face": "each element's outermost atom lies at a depth of 0.0 Å for Ge and 1.1 Å for Ti", "bare_work_function_eV": 4.45}, "film": {"formula": "Zr5Ge3", "space_group": "P6_3/mcm", "lattice_lengths_A": [8.062, 8.062, 5.594], "face": "(10-11)", "cells_in_the_ending": 1, "outer_planes_before_relaxing": "Zr₂, ZrGe at 0.7 Å, ZrGe at 1.1 Å, ZrGe at 1.5 Å", "on_the_relaxed_bare_face": "each element's outermost atom lies at a depth of 0.0 Å for Zr and 0.3 Å for Ge", "note": "The lattice lengths are the unstrained crystal's, and the bare levels the strained film's.", "bare_work_function_eV": 3.4}, "fit": "1 cell of Zr₅Ge₃(10-11) on 3 of TiGe₂(111), with [1-210] along [2-1-1], in 72.8 Å² and 102 atoms; the film is strained by +2.8% and −1.9% in the plane and −0.4% along its normal", "values": {"work_of_separation_J_per_m2": 3.15, "shortest_distance_across_A": 2.62, "contact_potential_eV": -1.05}, "standard_errors": {}, "definitions": {"work_of_separation_J_per_m2": "The energy to part the interface into two relaxed slabs, with the film still strained.", "shortest_distance_across_A": "The shortest distance between an atom of the substrate and one of the film.", "contact_potential_eV": "The film's work function less the substrate's, on the bare faces that join."}, "search": ["the learned potential PET-MAD, with D3's dispersion, relaxed 48 placings of 3 pairs of endings, and has a work of separation of 3.32 J/m² for this one", "TiGe₂ ends, before relaxing and in one cell of its face, in Ge, Ge at 1.0 Å, Ti at 1.3 Å, Ti at 2.3 Å", "Zr₅Ge₃ ends, before relaxing and in one cell of its face, in Zr₂, ZrGe at 0.7 Å, ZrGe at 1.1 Å, ZrGe at 1.5 Å"], "other_endings": ["in the same DFT with Zr₅Ge₃ ending in Zr, ZrGe at 0.6 Å, ZrGe at 1.1 Å, ZrGe at 1.5 Å (the cut goes through a plane of Zr₂, and leaves it partly filled, with Zr), which ranks 0.41 J/m² behind: contact potential −0.93 eV and work of separation 2.74 J/m², with a bare work function of 3.52 eV for Zr₅Ge₃ and Ge–Ge nearest across (its joined cell's furthest atom, of Ge, moved 2.35 Å; less sure, for a rearranged joined cell)", "in the same DFT with Zr₅Ge₃ ending in ZrGe, ZrGe at 0.5 Å, ZrGe at 0.9 Å, Zr₂ at 1.6 Å, which ranks 0.51 J/m² behind: contact potential −0.86 eV and work of separation 2.64 J/m², with a bare work function of 3.59 eV for Zr₅Ge₃ and Ge–Ge nearest across (its joined cell's furthest atom, of Ge, moved 1.58 Å; less sure, for a rearranged joined cell)"], "bonding": "shortest distance across 2.62 Å (Zr–Ge, the film's atom first); contacts within 1.17 times their covalent radii and 0.7 Å of both atoms' shortest: Zr–Ge 26.1 per nm² at 2.62–3.27 Å, Ge–Ge 2.7 per nm² at 2.70–2.71 Å, Ge–Ti 1.4 per nm² at 2.85 Å, Zr–Ti 4.1 per nm² at 3.04–3.12 Å", "structure": {"cell_A": [[6.238, 4.877, 0.0], [-8.681, 4.877, 0.0], [0.0, 0.0, 38.4]], "symbols": "Ge Ge Ti Ti Ge Ge Ge Ge Ti Ti Ge Ge Ge Ge Ti Ti Ge Ge Ge Ge Ti Ti Ge Ge Ge Ge Ti Ti Ge Ge Ge Ge Ti Ti Ge Ge Ge Ge Ti Ti Ge Ge Ge Ge Ti Ti Ge Ge Ge Ge Ti Ti Ge Ge Ge Zr Zr Ge Zr Ge Zr Zr Ge Zr Zr Ge Zr Ge Zr Zr Ge Zr Zr Ge Zr Ge Zr Zr Ge Zr Zr Ge Zr Ge Zr Zr Ge Zr Zr Ge Zr Ge Zr Zr Ge Zr Zr Ge Zr Ge Zr Zr", "substrate_atoms": 54, "positions_from_the_learned_potential_A": [[-2.41, 7.51, 7.16], [-0.98, 5.35, 7.8], [0.14, 7.7, 8.23], [-8.55, 4.83, 9.11], [-2.32, 7.08, 9.61], [-6.1, 4.21, 10.41], [0.16, 6.47, 10.76], [-2.36, 8.44, 11.78], [-2.37, 5.82, 12.06], [0.12, 7.75, 13.04], [0.02, 5.18, 13.46], [-2.42, 7.06, 14.31], [-7.4, 4.39, 14.7], [-0.01, 6.48, 16.0], [-4.96, 3.82, 15.87], [-2.42, 5.62, 17.15], [-1.91, 8.11, 17.35], [0.19, 5.15, 18.34], [1.3, 2.63, 7.16], [-5.95, 5.35, 7.8], [-4.84, 7.7, 8.23], [1.39, 4.83, 9.11], [1.39, 2.21, 9.61], [3.84, 4.21, 10.41], [-4.82, 6.47, 10.76], [1.35, 3.56, 11.78], [-7.34, 5.82, 12.06], [-4.85, 7.75, 13.0], [-4.97, 5.17, 13.35], [1.0, 2.09, 14.34], [2.51, 4.51, 14.56], [-4.65, 6.34, 15.64], [4.91, 3.94, 15.88], [-7.39, 5.68, 16.85], [2.5, 3.05, 16.69], [-5.14, 5.51, 18.19], [-3.68, 2.63, 7.16], [4.0, 5.35, 7.8], [-1.13, 2.83, 8.23], [-3.58, 4.83, 9.11], [-3.59, 2.21, 9.61], [-1.13, 4.21, 10.41], [-1.11, 1.59, 10.76], [-3.62, 3.56, 11.78], [2.61, 5.82, 12.06], [-1.18, 2.91, 12.98], [5.0, 5.22, 13.48], [-3.71, 2.2, 14.34], [-2.32, 4.28, 14.9], [-1.17, 1.67, 16.97], [0.09, 3.86, 15.97], [2.47, 5.68, 16.93], [-3.26, 3.16, 17.88], [3.73, 3.93, 18.64], [-7.01, 5.11, 31.14], [-0.54, 7.04, 31.24], [2.55, 6.25, 30.67], [0.51, 4.42, 30.88], [2.86, 2.63, 30.68], [-3.24, 6.49, 30.36], [-4.76, 4.34, 29.69], [-0.34, 1.96, 29.84], [4.27, 4.68, 29.23], [-1.75, 8.45, 29.11], [-1.59, 5.01, 28.75], [0.61, 6.81, 28.69], [1.68, 4.06, 28.35], [-6.76, 6.05, 28.33], [-4.32, 7.06, 27.66], [-3.09, 2.09, 27.62], [-0.61, 3.04, 27.07], [5.9, 5.04, 26.93], [-5.8, 4.1, 26.55], [-1.82, 7.17, 26.56], [0.53, 5.52, 26.2], [3.23, 4.52, 26.05], [1.68, 2.36, 25.46], [-2.58, 4.76, 25.46], [-4.13, 2.6, 24.88], [-1.43, 1.59, 24.73], [-3.79, 7.92, 24.37], [-7.76, 4.81, 24.38], [-0.54, 6.96, 24.03], [-0.25, 4.08, 23.88], [2.2, 5.08, 23.26], [-5.24, 4.93, 23.32], [-2.8, 5.93, 22.69], [-2.54, 3.07, 22.59], [0.79, 2.05, 22.31], [4.72, 5.26, 22.12], [-1.65, 8.41, 21.85], [1.07, 7.43, 21.7], [-0.49, 5.23, 21.09], [-4.76, 7.66, 21.17], [-6.32, 5.42, 20.6], [-3.58, 4.56, 20.24], [2.67, 6.0, 20.01], [-1.23, 2.68, 20.24], [5.96, 5.02, 19.44], [-2.41, 6.94, 19.67], [0.18, 7.84, 18.91], [1.29, 2.83, 19.1]], "relaxed_positions_A": [[-2.41, 7.51, 7.16], [-0.98, 5.35, 7.8], [0.14, 7.7, 8.23], [-8.55, 4.83, 9.11], [-2.32, 7.08, 9.61], [-6.1, 4.21, 10.41], [0.16, 6.47, 10.76], [-2.36, 8.44, 11.78], [-2.37, 5.82, 12.06], [0.13, 7.76, 13.06], [0.03, 5.19, 13.47], [-2.42, 7.04, 14.35], [-7.43, 4.42, 14.69], [0.0, 6.5, 16.01], [-4.97, 3.86, 15.86], [-2.45, 5.68, 17.13], [-1.91, 8.17, 17.33], [0.21, 5.17, 18.41], [1.3, 2.63, 7.16], [-5.95, 5.35, 7.8], [-4.84, 7.7, 8.23], [1.39, 4.83, 9.11], [1.39, 2.21, 9.61], [3.84, 4.21, 10.41], [-4.82, 6.47, 10.76], [1.35, 3.56, 11.78], [-7.34, 5.82, 12.06], [-4.86, 7.76, 13.0], [-4.93, 5.19, 13.37], [1.02, 2.14, 14.35], [2.51, 4.51, 14.55], [-4.7, 6.4, 15.65], [4.9, 3.98, 15.86], [-7.35, 5.71, 16.85], [2.49, 3.11, 16.72], [-5.12, 5.53, 18.2], [-3.68, 2.63, 7.16], [4.0, 5.35, 7.8], [-1.13, 2.83, 8.23], [-3.58, 4.83, 9.11], [-3.59, 2.21, 9.61], [-1.13, 4.21, 10.41], [-1.11, 1.59, 10.76], [-3.62, 3.56, 11.78], [2.61, 5.82, 12.06], [-1.2, 2.92, 13.01], [5.04, 5.23, 13.47], [-3.7, 2.19, 14.37], [-2.35, 4.3, 14.93], [-1.15, 1.68, 16.91], [0.08, 3.9, 16.01], [2.47, 5.71, 16.93], [-3.25, 3.2, 17.86], [3.77, 3.98, 18.66], [-6.96, 5.11, 31.19], [-0.49, 7.04, 31.29], [2.6, 6.25, 30.72], [0.56, 4.41, 30.93], [2.91, 2.63, 30.73], [-3.19, 6.48, 30.41], [-4.71, 4.34, 29.74], [-0.29, 1.96, 29.89], [4.32, 4.68, 29.28], [-1.7, 8.45, 29.16], [-1.54, 5.01, 28.8], [0.66, 6.81, 28.74], [1.73, 4.06, 28.4], [-6.71, 6.05, 28.38], [-4.27, 7.06, 27.71], [-3.04, 2.09, 27.67], [-0.56, 3.04, 27.12], [5.94, 5.04, 26.98], [-5.75, 4.1, 26.6], [-1.77, 7.17, 26.61], [0.58, 5.52, 26.25], [3.28, 4.51, 26.09], [1.73, 2.36, 25.51], [-2.53, 4.75, 25.51], [-4.08, 2.6, 24.93], [-1.38, 1.59, 24.78], [-3.74, 7.92, 24.42], [-7.71, 4.81, 24.43], [-0.49, 6.97, 24.06], [-0.21, 4.06, 23.94], [2.24, 5.08, 23.31], [-5.2, 4.94, 23.34], [-2.76, 5.95, 22.72], [-2.51, 3.09, 22.62], [0.81, 2.03, 22.34], [4.74, 5.26, 22.17], [-1.61, 8.42, 21.88], [1.11, 7.45, 21.73], [-0.41, 5.21, 21.19], [-4.73, 7.67, 21.21], [-6.28, 5.45, 20.65], [-3.56, 4.58, 20.24], [2.73, 6.06, 20.0], [-1.17, 2.71, 20.27], [6.02, 5.05, 19.48], [-2.36, 6.93, 19.69], [0.18, 7.87, 18.92], [1.33, 2.85, 19.13]], "largest_force_eV_per_A": 0.042}, "notes_on_the_results": {"warnings": ["The joined cell has rearranged, moving an atom of Ge in TiGe₂ by 1.8 Å, and another search could end elsewhere."]}, "run_times": ["structure search with the learned potential PET-MAD and D3 (102 atoms): 269 s on 16 vCPUs (Intel Xeon).", "r²SCAN+rVV10 relaxation of a slab in our DFT code, 7 runs (48 to 102 atoms): 45 to 404 s each on 16 vCPUs (AMD EPYC, Intel Xeon).", "r²SCAN+rVV10 single point of a slab in our DFT code, 7 runs (48 to 102 atoms): 27 to 235 s each on 16 vCPUs (AMD EPYC, Intel Xeon)."]}